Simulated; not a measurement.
{"formula": "Sc2V4Ge3C3", "space_group": "C2/c", "property": "orbital make-up of the electronic states", "method": {"name": "r²SCAN, with Löwdin's projections of the states", "program": "our DFT code", "known_error": "In our tests on 61 crystals, our DFT code and VASP agreed within 0.05 eV on a centre and 1 point on a share nine times in ten, but another choice of orbitals often changes a share by 10 to 60% of itself, and typically moves a centre by 0.1 eV, or by 0.3 for an early metal's d and 0.7 for a metal's p."}, "notes": ["Our DFT code projects the states on free atoms' orbitals, made orthogonal by Löwdin's method, and our own script averages over energy, so counts and shares are approximate.", "A shell's centre is the mean energy of the middle 80% of its filled states, over all its element's atoms, and its marks are the means around their 10% and 90% points. Its count includes its share of the bonds, so a formally empty shell has one too.", "Energies are from the Fermi level, and states are counted down to −17 eV. A shell may have gaps between its marks, so its centre is a mean and needn't be a level. Weight in a distant band can pull a mark far out, and the centre too.", "Densities of states are of both spins, and are converged to about 5%, except beside narrow peaks and in dips. Those at the Fermi level are averaged over about 0.1 eV, so beside a steep edge they take in its tail.", "The rest of the states lies in shells that aren't named, such as most elements' outer s, or in no orbital, as between the atoms. Most metals' empty p shells aren't projected on, so their neighbours' counts and shares take in part of that weight.", "The d shell of Sc is wide enough to take in part of the neighbours' states, so its weight in the filled states and at the Fermi level can be too high."], "values": {"filled_shells": {"Sc 3d": {"electrons_per_atom": 1.9, "centre_eV": null, "lower_mark_eV": null, "upper_mark_eV": -0.5}, "V 3d": {"electrons_per_atom": 3.9, "centre_eV": -2.63, "lower_mark_eV": -6.4, "upper_mark_eV": -0.4}, "Ge 4s": {"electrons_per_atom": 1.4, "centre_eV": -8.96, "lower_mark_eV": -11.8, "upper_mark_eV": -4.2}, "Ge 4p": {"electrons_per_atom": 2.9, "centre_eV": null, "lower_mark_eV": null, "upper_mark_eV": -1.3}, "C 2p": {"electrons_per_atom": 3.3, "centre_eV": -3.99, "lower_mark_eV": -5.4, "upper_mark_eV": -2.6}}, "states_at_the_fermi_level_per_eV_per_atom": 0.58, "mean_states_per_eV_per_atom_in_ranges_from_the_fermi_level": {"−1.5 to 0 eV": 0.44, "−0.3 to 0 eV": 0.58, "0 to 0.3 eV": 0.66, "0 to 1.5 eV": 0.66}, "shares_at_the_fermi_level_percent": {"V 3d": 72, "Sc 3d": 12, "Ge 4p": 8, "C 2p": 3, "Ge 4s": 1, "the rest": 3}, "states_at_the_fermi_level_per_eV_per_atom_of_its_element": {"Sc 3d": 0.43, "V 3d": 1.25, "Ge 4s": 0.028, "Ge 4p": 0.19, "C 2p": 0.067}}, "structure": {"cell": {"a": 9.235, "b": 5.322, "c": 13.099, "beta": 104.25}, "sites": [["Sc", "8f", 0.0409, 0.079, 0.8923], ["V", "8f", 0.1115, 0.4077, 0.0792], ["V", "8f", 0.2264, 0.4221, 0.4209], ["Ge", "4e", 0, 0.5049, 0.25], ["Ge", "8f", 0.2072, 0.12, 0.2531], ["C", "4c", 0.25, 0.25, 0], ["C", "8f", 0.0873, 0.2615, 0.4998]], "relaxed_in": "r²SCAN", "starting_structure": "a calculated one from the Open Quantum Materials Database"}, "ground_state": {"method": "r²SCAN", "program": "our DFT code", "energy_above_hull_meV_per_atom": 54, "magnetic_order": "none"}, "notes_on_the_results": {"notes": ["Part of Sc 3d lies far down, among the s bands, which pull its lower mark down to −8.5 eV, and can pull its centre too, which comes out at −2.83 eV, so neither is given as a value.", "Part of Ge 4p lies far down, among the s bands, which pull its lower mark down to −8.5 eV, and can pull its centre too, which comes out at −3.68 eV, so neither is given as a value.", "Within 1.5 eV of the Fermi level the density of states, per eV and atom and averaged over about 0.1 eV, is highest (0.87) at the upper end of that range. Within 1.5 eV of the Fermi level it is lowest (0.21) at the lower end of that range."]}, "run_times": {"this_property": ["Our DFT code, r²SCAN single point with density of states (24 atoms, 8×8×8 k-mesh, 15×15×15 k-mesh for the density of states): 7.2 min on 16 vCPUs (Intel Xeon)."]}}